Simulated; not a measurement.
{"formula": "BaIr2O6", "space_group": "R3", "property": "relaxed structure and formation energy", "method": {"name": "r²SCAN", "program": "Our DFT code, and our DFT code for spin–orbit coupling, in r²SCAN's locally collinear form", "known_error": "On oxides and halides in our tests, it missed measured formation enthalpies by 0.07 eV per atom and volumes by 1% on average. Its competing phases and elements may have used any of our builds. Put on one zero, their energies agreed within 0.13 meV per atom in nine of ten, but about one magnetic run in fifty ended in another state."}, "notes": ["A learned potential took the relaxation's first steps, and DFT finished it. No distortion of lower symmetry was looked for, except any that an order of spins or orbitals brings, so the crystal may be unstable against one.", "The hull is built from a list of measured and predicted phases of these elements, in the same method. Most of those were relaxed by a learned potential and then loosely by DFT, which in a few left the potential's cell as it was.", "In our tests the cohesive energies of 22 transition metals missed by 0.4 eV per atom on average, and a compound carries its elements' errors in proportion.", "A label such as Ir1 counts that element's sites, in the structure's order.", "The formation energy is relative to bcc Ba, fcc Ir and O₂ molecules.", "The relaxed crystal is itself among the listed phases, one from the Materials Project.", "Without a U, r²SCAN can turn an insulating oxide or halide with moments into a metal.", "The magnetic orders were compared without spin–orbit coupling, which is strong on Ir, and can change which is lowest.", "r²SCAN can give a metal moments that are too large, or that the real one lacks, and can choose the wrong order."], "caution": "Some of these results are doubtful; see the notes after them.", "values": {"formation_energy_eV_per_atom": -1.385, "energy_above_hull_meV_per_atom": 44, "cohesive_energy_eV_per_atom": 5.09, "band_gap_eV": 0.0, "states_at_fermi_level_per_eV_per_atom": null, "unenhanced_sommerfeld_coefficient_mJ_per_K2_per_mol_of_atoms": null, "density_g_per_cm3": 7.37, "volume_Å3_per_atom": 15.47, "magnetic_order": "antiferromagnetic", "kind_of_order_is_decided_in_this_method": true, "net_moment_μB_per_formula_unit": 0.0, "formation_energy_with_spin_orbit_eV_per_atom": -1.41, "band_gap_with_spin_orbit_eV": 0.0, "states_at_fermi_level_with_spin_orbit_per_eV_per_atom": null, "dimensions_of_bonding": 3, "is_polar": true, "nearest_neighbours_Å": {"Ir–O": 1.91, "Ba–O": 2.6}, "neighbours": {"Ba": "9 O at 2.60 to 3.01 Å", "Ir1 and Ir2": "6 O at 1.91 to 2.00 Å [IrO₆ octahedron, angles 82 to 97°]", "O1 and O2": "2 Ir at 1.94 to 1.98 Å (131 to 133° apart) and 2 Ba at 2.62 to 2.94 Å", "O3 and O5": "2 Ir at 1.91 to 1.92 Å (133° apart) and 1 Ba at 2.60 to 2.89 Å", "O4": "2 Ir at 1.95 and 1.97 Å (99° apart) and 1 Ba at 2.88 Å", "O6": "2 Ir at 1.99 and 2.00 Å (97° apart) and 2 Ba at 2.94 and 3.01 Å"}, "shortest_distances_of_other_pairs_Å": {"Ir–Ir": 2.99, "Ba–Ir": 3.43}, "lowest_mixture_of_other_formulas": [{"formula": "Ba4Ir6O19", "space_group": "I23", "share_of_atoms": 0.604, "formation_energy_eV_per_atom": -1.574, "structure_is_by_analogy": true}, {"formula": "Ba2Ir7O18", "space_group": "P-1", "share_of_atoms": 0.375, "formation_energy_eV_per_atom": -1.274, "structure_is_by_analogy": true}, {"formula": "O2", "space_group": "C2/m", "share_of_atoms": 0.021, "formation_energy_eV_per_atom": -0.028, "structure_is_from": "the Materials Project"}], "energy_above_that_mixture_meV_per_atom": 44}, "structure": {"cell": {"a": 13.362, "c": 8.107}, "sites": [["Ba", "9b", 0.089, 0.5469, 0], ["Ir", "9b", 0.0569, 0.6059, 0.5564], ["Ir", "9b", 0.1168, 0.389, 0.6781], ["O", "9b", 0.0018, 0.6401, 0.7638], ["O", "9b", 0.0065, 0.3491, 0.1586], ["O", "9b", 0.0783, 0.2079, 0.0207], ["O", "9b", 0.0876, 0.5448, 0.3555], ["O", "9b", 0.1973, 0.7504, 0.5379], ["O", "9b", 0.2116, 0.7871, 0.8811]], "relaxed_in": "r²SCAN", "before_relaxation": {"source": "a calculated one from the Materials Project", "space_group": "R3", "cell": {"a": 13.401, "c": 8.158}, "sites": [["Ba", "9b", 0.089, 0.546, 0], ["Ir", "9b", 0.0568, 0.6063, 0.556], ["Ir", "9b", 0.1172, 0.389, 0.6782], ["O", "9b", 0.0028, 0.6412, 0.7637], ["O", "9b", 0.0072, 0.3488, 0.16], ["O", "9b", 0.0789, 0.2098, 0.0181], ["O", "9b", 0.0871, 0.5449, 0.354], ["O", "9b", 0.199, 0.7511, 0.5346], ["O", "9b", 0.2119, 0.7855, 0.8801]]}}, "notes_on_the_results": {"notes": ["The values with spin–orbit coupling rest on a further run, with no atom moved and the spins started along c. All the others leave it out. In our tests on six compounds, our DFT code and VASP differed by 0.01 eV per atom on average in the coupling's effect on the formation energy. The states vary steeply with energy near the Fermi level, so their average can be far from the density at that level itself.", "Through its 9 O, Ba shares faces with 3 Ir, edges with 3 Ir, and corners with 6 Ba and 3 Ir. Through its 6 O, Ir1 shares a face with 1 Ba, edges with 2 Ba and 1 Ir, and corners with 2 Ba and 4 Ir (Ir–O–Ir 131 to 133°). Through its 6 O, Ir2 shares faces with 2 Ba, edges with 1 Ba and 1 Ir, and corners with 1 Ba and 4 Ir (Ir–O–Ir 133°).", "Another structure of this formula, one from OQMD in space group P-31m, lies 23 meV per atom below the crystal. That structure has a formation energy of −1.409 eV per atom and 15.1 Å³ per atom, and is listed with 9 atoms in its primitive cell. On its own mesh of k-points, that structure's gap is 0.1 eV in r²SCAN (a full calculation may find another magnetic order, and a gap that differs by about 1 eV).", "It has no gap, as the valence and conduction bands overlap, by at least 0.10 eV.", "With spin–orbit coupling it has no gap, as the valence and conduction bands overlap by at least 0.20 eV. Without it there is none, as they overlap by at least 0.10 eV. The two overlaps come from different k-points, so a change in them needn't all be the coupling's.", "By the formula's charges, its Ir has four 5d electrons, and in an octahedron spin–orbit coupling usually leaves such an ion with no moment (J = 0). So the real crystal may well have no moments on Ir, and no order of them. In our tests K₂OsBr₆ and Ba₂YIrO₆ kept their moments even with the coupling, though both are really non-magnetic (Warzanowski et al., doi:10.1103/PhysRevB.108.125120, 2023; and Hammerath et al., arXiv:1707.06027, 2017).", "Spin–orbit coupling takes its largest spin moment from 0.46 to 0.32 μB.", "The run with the coupling was started afresh, and also from larger moments. The starts ended within 0.1 meV per atom of each other, and the first is given. With the coupling, single spins ended up to 70° from their starting order and axis, so its changes include that.", "With spin–orbit coupling, Ir's spin density can point many ways within each atom, and r²SCAN has no unique form for that. The run with it takes the locally collinear form, which follows the spin's direction at each point. The gap and Ir's spin can depend strongly on that choice, and on the code. The projected form, which is our DFT code's default and takes only the spin along one axis, tends to give narrower gaps, and the multicollinear form wider ones. None is known to be the most accurate. We haven't tested this form's energies or densities of states against another code.", "No value is given for the states at the Fermi level or the Sommerfeld coefficient, since the states vary too steeply with energy there for an average to describe them."]}, "run_times": {"relaxation_and_ground_state": ["The learned potential PET-MAD, first guess at the structure, which DFT may not use (27 atoms): 11 s on 4 vCPUs (Intel Xeon).", "Our DFT code, r²SCAN single point, 3 runs (27 atoms): from 19 s (4×4×4 k-mesh, light settings) to 46 s (3×3×3 k-mesh, spin-polarised) on 4 vCPUs (AMD EPYC), summing to 1.8 min.", "Our DFT code, r²SCAN single point, 16 runs: from 21 s (54 atoms, 32 k-points, spin-polarised, light settings) to 1.7 min (27 atoms, 4×4×4 k-mesh, spin-polarised, light settings) on 16 vCPUs (AMD EPYC), summing to 15 min.", "Our DFT code, r²SCAN relaxation, 5 runs (spin-polarised): from 77 s (27 atoms, 112 k-points, 7 steps) to 2.3 min (54 atoms, 54 k-points, 8 steps) on 16 vCPUs (AMD EPYC), summing to 8.8 min.", "Our DFT code, r²SCAN single point with band energies, 2 runs (54 atoms, 108 k-points, spin-polarised): 83 s (bands at 6 k-points) and 2.5 min (bands at 46 k-points) on 16 vCPUs (AMD EPYC).", "Our DFT code, r²SCAN single point with band energies (54 atoms, 3×3×3 k-mesh, bands at 9 k-points, with the density of states on a finer mesh, spin-polarised): 2.1 min on 16 vCPUs (Intel Xeon).", "Our DFT code, r²SCAN+SOC single point with band energies, 2 runs (54 atoms, 3×3×3 k-mesh, bands at 9 k-points, with a search for the band edges over many further k-points, with the density of states on a finer mesh): 13 to 17 min each on 16 vCPUs (Intel Xeon).", "Together these used 16 vCPU-hours."]}}